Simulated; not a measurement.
{"formula": "BaLa4Se5", "space_group": "C2/m", "property": "electric field gradients and quadrupole couplings", "method": {"name": "r²SCAN+rVV10", "program": "dft", "known_error": "In our tests on 74 crystals, 83 quadrupole couplings of various elements lay typically 10% from the measured ones, and within 25% four times in five, though small ones can be far off."}, "notes": ["The gradients are for atoms at rest. Vzz is the tensor's principal value of largest size. A coupling is the size of eQVzz/h, for the isotope's tabulated quadrupole moment Q (Stone, IAEA, INDC(NDS)-0833, 2021). A site's number counts its element's sites in the structure's order."], "caution": "Some of these results are doubtful; see the notes after them.", "structure": {"cell": {"a": 14.492, "b": 4.352, "c": 10.692, "beta": 119.53}, "sites": [["Ba", "2a", 0, 0, 0], ["La", "4i", 0.1996, 0, 0.7899], ["La", "4i", 0.4037, 0, 0.5992], ["Se", "2c", 0, 0, 0.5], ["Se", "4i", 0.202, 0, 0.3101], ["Se", "4i", 0.3902, 0, 0.1031]], "relaxed_in": "r²SCAN+rVV10", "starting_structure": "a calculated one from the Alexandria database"}, "values": {"sites": {"Ba": {"Vzz_1e21_V_per_m2": 2.35, "asymmetry": 0.21, "isotope": "137Ba", "quadrupole_coupling_size_MHz": 13.4, "highest_NQR_line_MHz": 6.75}, "La1": {"Vzz_1e21_V_per_m2": 2.02, "asymmetry": 0.29, "Vzz_axis": "at 18° to its shortest bond (to Se)", "isotope": "139La", "quadrupole_coupling_size_MHz": 10.0, "highest_NQR_line_MHz": 2.13}, "La2": {"Vzz_1e21_V_per_m2": -1.16, "asymmetry": 0.77, "Vzz_axis": "at 32° to its shortest bond (to Se)", "isotope": "139La", "quadrupole_coupling_size_MHz": 5.79, "highest_NQR_line_MHz": 1.16}, "Se1": {"Vzz_1e21_V_per_m2": -0.26, "asymmetry": 0.14}, "Se2": {"Vzz_1e21_V_per_m2": -2.18, "asymmetry": 0.28}, "Se3": {"Vzz_1e21_V_per_m2": 2.61, "asymmetry": 0.12}}}, "ground_state": {"method": "r²SCAN+rVV10", "program": "dft", "energy_above_hull_meV_per_atom": 27, "magnetic_order": "none"}, "notes_on_the_results": {"notes": ["At Ba, Se1, Se2 and Se3, a coarser mesh of k-points may change the gradient by up to a quarter, or by 0.04 × 10²¹ V/m² where it is small."]}, "run_times": {"this_property": ["r²SCAN+rVV10 single point with electric field gradients, 2 runs (10 atoms): 23 s (735 k-points) and 64 s (1,440 k-points) on 16 vCPUs (AMD EPYC)."]}}